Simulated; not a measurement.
{"formula": "SrPtGe2", "space_group": "R-3m", "property": "optical response and colour of a metal", "method": {"name": "r²SCAN", "program": "dft", "known_error": "In our tests on 21 metals, its reflectance near 633 nm missed the measured one by 4 percentage points in the median, but by 19 to 28 in copper, TiN and AuAl₂, and in an earlier test by 38 in VN."}, "notes": ["The spectrum is that of independent particles, without local fields or spin–orbit coupling. The free electrons' damping isn't calculated, but taken as 0.1 eV. The transitions between bands are smeared by 0.1 eV, and their lifetimes, which would smooth peaks and dips, are left out.", "A reflectance is a flat surface's at normal incidence, and the colour is that of its mirror reflection in daylight. They and ε are means over polarisations. The film is free-standing and has that mean ε, and the sunlight is AM1.5G. The sphere is far smaller than the wavelength, and a value for a range is a mean over photon energy.", "The lowest plasmon is taken as the first energy at which ε₁ rises through zero with an ε₂ under 2, or under 5 if that zero is sharp. The strongest peak of energy loss can lie far higher. Over 8 eV ε₁ often grazes zero, so the plasmon can be many eV wide, and another zero could have counted. Its energy hasn't been tested against measurement."], "values": {"unscreened_plasma_energy_of_free_electrons_eV": 4.61, "least_unscreened_plasma_energy_over_polarisations_eV": 3.47, "polarisation_of_plasmon_and_onset": "across c", "lowest_plasmon_eV": 14.06, "interband_onset_eV": null, "reflectance_percent": {"450 nm": 37, "550 nm": 42, "633 nm": 47, "650 nm": 47}, "permittivity_at_633_nm": {"ε1": -1.2, "ε2": 13}, "interband_ε2": {"0.5 eV": 18, "0.75 eV": 9.2, "1 eV": 21, "1.25 eV": 20, "1.5 eV": 16, "2 eV": 13, "3 eV": 7.7, "5 eV": 8.6}, "plasmonic_quality_−ε1/ε2_at_633_nm": 0.09, "colour_CIELAB": {"L*": 71, "a*": 3, "b*": 7, "C*": 8}, "sunlight_absorbed_by_an_opaque_piece_percent": 50, "daylight_through_a_10_nm_film_percent": 39, "width_of_hyperbolic_range_eV": 0.0, "absorption_of_a_small_sphere_in_water_um2_per_um3": {"400 to 700 nm": 20, "700 to 1350 nm": 7.9}, "mean_interband_ε2_from_800_to_2500_nm": 17}, "structure": {"cell": {"a": 4.231, "c": 16.907}, "sites": [["Sr", "3a", 0, 0, 0], ["Pt", "3b", 0, 0, 0.5], ["Ge", "6c", 0, 0, 0.2144]], "relaxed_in": "r²SCAN", "starting_structure": "a calculated one from the Alexandria database"}, "ground_state": {"method": "r²SCAN", "program": "dft", "energy_above_hull_meV_per_atom": 45, "magnetic_order": "none"}, "notes_on_the_results": {"notes": ["The free electrons' plasma energy is 4.61 eV (5.1 across c and 3.5 along c). The plasmon is given for light polarised across c, where the crystal conducts best. That polarisation's ε₁ first rises through zero at 2.84 eV, but with an ε₂ of 8.9 that is too damped to count as a plasmon. The lowest zero that is sharp, or has little loss, is the plasmon at 14.06 eV.", "Up to 8 eV, the mean ε₂ of the transitions between bands has local peaks of 23 at 1.1 eV and 9.6 at 4.0 eV. For light polarised across c, the ε₂ of the transitions between bands is already over 1 at 0.3 eV, the lowest energy that is looked at, so no onset is given. A clear window, in which it stays under 1 just above the plasmon, is looked for only where the plasmon lies under 5 eV.", "At 633 nm, by axis, ε is −2.6 + 17i across c and 1.7 + 7.3i along c. Depending on the polarisation, it reflects 54% across c and 33% along c, a contrast of 21 points.", "The absorption of a small sphere of it in water has no strong, clear peak between 0.5 and 5 eV, but rises to 51 μm² per μm³ by 5 eV. The sphere's plasmon needs ε₁ near −3.5 and a small ε₂.", "From 0.84 eV to 2.84 eV, ε₁ is negative for one polarisation and positive for another, and that is the widest of several such stretches. But to count as hyperbolic it has to be larger in size than ε₂ in both, and no such range is 0.05 eV wide. Within that stretch it comes nearest at 2.24 eV, where ε is −3.6 + 13i across c and 2.5 + 4.4i along c.", "The remaining notes are on the crystal's structure and ground state.", "The crystal lies 45 meV per atom above another structure of this formula, one built by analogy with a form of SrNiGe₂, in space group Cmcm."]}, "run_times": {"this_property": ["r²SCAN single point with independent-particle optics (4 atoms, 700 k-points, 175-point k-mesh for the optics, 65 bands, k·p interpolation between the k-points): 49 s on 4 vCPUs (Intel Xeon)."]}}